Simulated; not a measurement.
{"formula": "As2S3", "space_group": "P-1", "property": "large polarons", "method": {"name": "r²SCAN+rVV10, by Fröhlich's model and Feynman's solution of it, from the band masses, the Born charges and the vibrations at Γ, with the response to a field in r²SCAN", "program": "dft", "known_error": "In our tests on six simple semiconductors and halides, the electrons' coupling lay within 20% of the value that follows from measurements in five (listed by Devreese, arXiv:cond-mat/0004497) and was half of it in CuCl (whose measured phonon we took from memory), and holes, edges of d or f bands and compounds of Pb, Bi or Po weren't tested."}, "notes": ["Spin–orbit coupling is left out. Where the edge is made of the p, d or f levels of As, it can change a mass severalfold, and the other values change with the mass.", "Masses are in electron masses, at the polar phonons' energy from each band edge, and α is the Fröhlich coupling. The model leaves out short-range forces, which can trap a carrier whatever its α.", "Here k is in the reciprocal vectors of the cell that is given.", "The remaining notes are on the crystal's structure and ground state.", "A real form can lie above another if it is made at high pressure or temperature. DFT can also misrank two forms, as r²SCAN puts rutile above anatase, and hcp Co above bcc.", "The gap in r²SCAN+rVV10 is typically 20 to 30% too narrow, by our tests."], "caution": "Some of these results are doubtful; see the notes after them.", "structure": {"cell": {"a": 5.759, "b": 8.808, "c": 10.269, "alpha": 77.9, "beta": 76.13, "gamma": 89.86}, "sites": [["As", "2i", 0.0647, 0.137, 0.3317], ["As", "2i", 0.1882, 0.8271, 0.1626], ["As", "2i", 0.3763, 0.6763, 0.834], ["As", "2i", 0.3914, 0.3616, 0.6722], ["S", "2i", 0.0546, 0.2759, 0.6262], ["S", "2i", 0.0987, 0.0803, 0.1213], ["S", "2i", 0.2473, 0.4235, 0.8809], ["S", "2i", 0.2427, 0.3802, 0.2521], ["S", "2i", 0.3112, 0.776, 0.6228], ["S", "2i", 0.4986, 0.1182, 0.7555]], "relaxed_in": "r²SCAN+rVV10", "starting_structure": "a measured one from the Crystallography Open Database"}, "values": {"electron_frohlich_coupling": 0.718, "electron_polaron_binding_meV": 25, "electron_polaron_mass_m_e": 0.94, "hole_frohlich_coupling": 0.909, "hole_polaron_binding_meV": 31, "hole_polaron_mass_m_e": 1.6, "mean_longitudinal_polar_phonon_meV": 34}, "ground_state": {"method": "r²SCAN+rVV10", "program": "dft", "energy_above_hull_meV_per_atom": 6, "magnetic_order": "none"}, "notes_on_the_results": {"notes": ["ε∞ is 6.24 and ε₀ is 8.09, and 1/ε∞ − 1/ε₀, as a mean over directions, is 0.0353. The longitudinal polar modes that screen most lie between 15 and 46 meV.", "Electrons, at a point near k = (−0.36, 0.4, 0.02): the conductivity mass is 0.81, and α uses ⟨√m⟩² = 0.95. Summed over the polar modes, α is 0.72, and with a mean phonon of 34 meV the length √(ħ/2mω) is 10.9 Å. The polaron is bound by 24.7 meV, and its mass is 0.94. With the band's anisotropy, the coupling is taken to add to the polaron's mass as α = 0.84 would in a round band. By direction and band, the masses run from about 0.42 to 2.5 or more, so one mass stands for them only roughly. Another valley, 0.05 eV further from the gap, is left out.", "Holes, at Γ: the conductivity mass is 1.3, and α uses ⟨√m⟩² = 1.5. Summed over the polar modes, α is 0.91, and with a mean phonon of 34 meV the length √(ħ/2mω) is 8.6 Å. The polaron is bound by 31.2 meV, and its mass is 1.6. With the band's anisotropy, the coupling is taken to add to the polaron's mass as α = 1.06 would in a round band. By direction and band, the masses run from about 0.72 to 3.8 or more, so one mass stands for them only roughly.", "The lowest vibration at Γ, at 13 cm⁻¹, is too near zero to tell whether the crystal would distort.", "The remaining notes are on the crystal's structure and ground state.", "The crystal lies 6 meV per atom above another structure of this formula, a measured one (COD 9008211) in space group P2_1/c."]}, "run_times": {"this_property": ["r²SCAN+rVV10 finite-difference Γ-point phonons with their ground state (20 atoms, 36 k-points): 20 min on 16 vCPUs (AMD EPYC).", "r²SCAN DFPT permittivity and Born charges with their ground state (20 atoms, 36 k-points, 192-point k-mesh for the field's response in a reduced basis): 9.8 min on 16 vCPUs (Intel Xeon).", "r²SCAN+rVV10 single point with band energies, 6 runs (20 atoms, 24 k-points): from 8 s (bands at 15 k-points) to 1.7 min (bands at 393 k-points) on 16 vCPUs, summing to 3.1 min.", "Together these used 8.8 vCPU-hours."]}}